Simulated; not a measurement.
{"formula": "Sr4AgAu3", "space_group": "Pmm2", "property": "electric field gradients and quadrupole couplings", "method": {"name": "r²SCAN", "program": "dft", "known_error": "These runs use's own PAW data, which differ from the ground state's."}, "notes": ["The gradients are for atoms at rest. Vzz is the tensor's principal value of largest size. A coupling is the size of eQVzz/h, for the isotope's tabulated quadrupole moment Q (Stone, IAEA, INDC(NDS)-0833, 2021). A site's number counts its element's sites in the structure's order.", "Spin–orbit coupling is left out, which can move the gradients at and beside Au. In our tests it moved some heavy elements' by next to nothing, and Bi's in Bi₂Se₃ by over half."], "caution": "Some of these results are doubtful; see the notes after them.", "structure": {"cell": {"a": 4.347, "b": 4.716, "c": 11.689}, "sites": [["Sr", "1a", 0, 0, 0], ["Sr", "1b", 0, 0.5, 0.2729], ["Sr", "1c", 0.5, 0, 0.4914], ["Sr", "1d", 0.5, 0.5, 0.7741], ["Ag", "1a", 0, 0, 0.705], ["Au", "1b", 0, 0.5, 0.5601], ["Au", "1c", 0.5, 0, 0.2117], ["Au", "1d", 0.5, 0.5, 0.0575]], "relaxed_in": "r²SCAN", "starting_structure": "a calculated one from the Alexandria database"}, "values": {"sites": {"Sr1": {"Vzz_1e21_V_per_m2": 2.14, "asymmetry": 0.59, "isotope": "87Sr", "quadrupole_coupling_size_MHz": 15.7, "highest_NQR_line_MHz": 2.55}, "Sr2": {"Vzz_1e21_V_per_m2": 1.59, "asymmetry": 0.82, "isotope": "87Sr", "quadrupole_coupling_size_MHz": 11.7, "highest_NQR_line_MHz": 1.84}, "Sr3": {"Vzz_1e21_V_per_m2": 1.18, "asymmetry": 0.49, "isotope": "87Sr", "quadrupole_coupling_size_MHz": 8.72, "highest_NQR_line_MHz": 1.42}, "Sr4": {"Vzz_1e21_V_per_m2": -0.86, "asymmetry": 0.07, "isotope": "87Sr", "quadrupole_coupling_size_MHz": 6.32, "highest_NQR_line_MHz": 1.05}, "Ag": {"Vzz_1e21_V_per_m2": 6.0, "asymmetry": 0.58}, "Au1": {"Vzz_1e21_V_per_m2": 13.0, "asymmetry": 0.57, "Vzz_axis": "along a", "isotope": "197Au", "quadrupole_coupling_size_MHz": 172, "highest_NQR_line_MHz": 90.3}, "Au2": {"Vzz_1e21_V_per_m2": 11.5, "asymmetry": 0.7, "Vzz_axis": "along a", "isotope": "197Au", "quadrupole_coupling_size_MHz": 153, "highest_NQR_line_MHz": 82.3}, "Au3": {"Vzz_1e21_V_per_m2": 12.5, "asymmetry": 0.41, "Vzz_axis": "along a", "isotope": "197Au", "quadrupole_coupling_size_MHz": 165, "highest_NQR_line_MHz": 84.7}}}, "ground_state": {"method": "r²SCAN", "program": "dft", "energy_above_hull_meV_per_atom": 2, "magnetic_order": "none"}, "notes_on_the_results": {"notes": ["By Löwdin's projections in the DFT code, Au1's d orbitals hold 9.72 electrons, and dxy + dx²−y² − (dxz + dyz)/2 − dz² is 0.00, with z along the axis of Vzz; Au2's d orbitals hold 9.71 electrons, and dxy + dx²−y² − (dxz + dyz)/2 − dz² is 0.00, with z along the axis of Vzz; Au3's d orbitals hold 9.71 electrons, and dxy + dx²−y² − (dxz + dyz)/2 − dz² is 0.00, with z along the axis of Vzz. These counts move charge from anions to cations, so they compare only between sites with like neighbours, and to about 0.03 electron. A positive imbalance makes Vzz more positive, but uneven p orbitals, which aren't counted, often outweigh it.", "The gradient at Au1, Au2 and Au3 is less sure than the known error says. Those of linear gold(I) were 11 to 38% too small, and those of square-planar gold(III) up to 1.9 mm/s off, most of all where the measured one is near zero.", "At Sr1, Sr2, Sr3, Sr4 and Ag, a coarser mesh of k-points may change the gradient by up to a quarter, or by 0.04 × 10²¹ V/m² where it is small.", "Where the asymmetry is near 1, Vzz's sign and axis say little."]}, "run_times": {"this_property": ["r²SCAN single point with electric field gradients (8 atoms, 1,680 k-points): 2.7 min on 4 vCPUs (Intel Xeon).", "r²SCAN single point with electric field gradients on a coarser k-mesh as a check (8 atoms, 792 k-points): 2.0 min on 4 vCPUs (Intel Xeon).", "r²SCAN single point (8 atoms, 378 k-points): 60 s on 4 vCPUs (AMD EPYC).", "Together these used 23 vCPU-minutes."]}}